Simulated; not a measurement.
{"series": "Ions by the loss of Ph from ZnPhX, in the gas", "what_changes": "the ligand X", "about": "These values are gathered from the members' own records, and the series may have further members that aren't given here. A pair of members is compared in the methods that have both. The methods disagree on it if two put it in opposite orders, each by more than any stated margin, and it's otherwise too close to tell if one is within that margin. Signs are counted likewise. A percentage is null where the mean size is within the margin. Agreement between methods doesn't show that they're right.", "quantities": [{"quantity": "the threshold at 0 K of dissociative attachment, with the electron on what is lost, in eV", "methods_and_checks": ["A threshold is the least energy that an electron has to bring for the parts at rest, with no barrier or resonance calculated, and a negative one means that the step gives out energy. Single points in PySCF, in a triple-zeta basis with diffuse functions (quadruple zeta for CCSD(T)), on ωB97X-D3(BJ) structures, with a shared spin–orbit shift and, unless the value is vertical, zero-point energy. A member may never have been made. Each ion has the lowest form that any start reached. Other isomers weren't searched for, and may lie lower. Thresholds of attachment aren't checked against measurements."], "members": [{"member": "e⁻ + ZnHPh → ZnH + Ph⁻ (X = H)", "ωB97M-V": 2.41, "PBE0-D3(BJ)": 2.45, "r²SCAN-D4": 2.41, "B2GP-PLYP-D3(BJ)": 2.52, "CCSD(T)": 2.64}, {"member": "e⁻ + ZnMePh → ZnMe + Ph⁻ (X = Me)", "ωB97M-V": 2.44, "PBE0-D3(BJ)": 2.48, "r²SCAN-D4": 2.44, "B2GP-PLYP-D3(BJ)": 2.52, "CCSD(T)": 2.64}, {"member": "e⁻ + ZnEtPh → ZnEt + Ph⁻ (X = Et)", "ωB97M-V": 2.38, "PBE0-D3(BJ)": 2.41, "r²SCAN-D4": 2.36, "B2GP-PLYP-D3(BJ)": 2.45}, {"member": "e⁻ + ZnPh2 → ZnPh + Ph⁻ (X = Ph)", "ωB97M-V": 2.45, "PBE0-D3(BJ)": 2.5, "r²SCAN-D4": 2.45, "B2GP-PLYP-D3(BJ)": 2.54}], "agreement": {"margin": 0.05, "all methods": {"on_each_member's_sign": {"agree": 4, "disagree": 0}, "on_each_pair's_order": {"agree": 2, "disagree": 0, "too_close_to_tell": 4}}, "PBE0-D3(BJ) against ωB97M-V": {"on_each_member's_sign": {"agree": 4, "disagree": 0}, "on_each_pair's_order": {"agree": 2, "disagree": 0, "too_close_to_tell": 4}, "mean_difference": 0.04, "mean_absolute_difference_as_percent_of_the_mean_size": 1.7, "mean_absolute_difference_in_changes_between_members_as_percent_of_their_mean_size": null}, "r²SCAN-D4 against ωB97M-V": {"on_each_member's_sign": {"agree": 4, "disagree": 0}, "on_each_pair's_order": {"agree": 2, "disagree": 0, "too_close_to_tell": 4}, "mean_difference": -0.005, "mean_absolute_difference_as_percent_of_the_mean_size": 0.2, "mean_absolute_difference_in_changes_between_members_as_percent_of_their_mean_size": null}, "B2GP-PLYP-D3(BJ) against ωB97M-V": {"on_each_member's_sign": {"agree": 4, "disagree": 0}, "on_each_pair's_order": {"agree": 2, "disagree": 0, "too_close_to_tell": 4}, "mean_difference": 0.0875, "mean_absolute_difference_as_percent_of_the_mean_size": 3.6, "mean_absolute_difference_in_changes_between_members_as_percent_of_their_mean_size": null}, "CCSD(T) against ωB97M-V": {"on_each_member's_sign": {"agree": 2, "disagree": 0}, "on_each_pair's_order": {"agree": 0, "disagree": 0, "too_close_to_tell": 1}, "mean_difference": 0.215, "mean_absolute_difference_as_percent_of_the_mean_size": 8.9, "mean_absolute_difference_in_changes_between_members_as_percent_of_their_mean_size": null}}}, {"quantity": "the threshold at 0 K of dissociative ionisation, in eV", "methods_and_checks": ["A threshold is the least energy that an electron has to bring for the parts at rest, with no barrier or resonance calculated, and a negative one means that the step gives out energy. Single points in PySCF, in a triple-zeta basis with diffuse functions (quadruple zeta for CCSD(T)), on ωB97X-D3(BJ) structures, with a shared spin–orbit shift and, unless the value is vertical, zero-point energy. A member may never have been made. Each ion has the lowest form that any start reached. Other isomers weren't searched for, and may lie lower. The check that follows covers only the members that are marked as within it. On 16 measured thresholds of dissociative ionisation (of halomethanes, three hydrides and three carbonyls), ωB97M-V is off by a mean of 0.25 eV (2.1%), which passes the limit of 3% that was set beforehand, as do its trends."], "members": [{"member": "e⁻ + ZnHPh → ZnH⁺ + Ph + 2 e⁻ (X = H)", "ωB97M-V": 11.35, "PBE0-D3(BJ)": 11.3, "r²SCAN-D4": 11.37, "B2GP-PLYP-D3(BJ)": 11.45, "CCSD(T)": 11.57}, {"member": "e⁻ + ZnMePh → ZnMe⁺ + Ph + 2 e⁻ (X = Me)", "ωB97M-V": 10.82, "PBE0-D3(BJ)": 10.7, "r²SCAN-D4": 10.74, "B2GP-PLYP-D3(BJ)": 10.82, "CCSD(T)": 11.0}, {"member": "e⁻ + ZnEtPh → ZnEt⁺ + Ph + 2 e⁻ (X = Et)", "ωB97M-V": 10.48, "PBE0-D3(BJ)": 10.31, "r²SCAN-D4": 10.31, "B2GP-PLYP-D3(BJ)": 10.45}, {"member": "e⁻ + ZnPh2 → ZnPh⁺ + Ph + 2 e⁻ (X = Ph)", "ωB97M-V": 10.68, "PBE0-D3(BJ)": 10.51, "r²SCAN-D4": 10.48, "B2GP-PLYP-D3(BJ)": 10.66}], "agreement": {"margin": 0.05, "all methods": {"on_each_member's_sign": {"agree": 4, "disagree": 0}, "on_each_pair's_order": {"agree": 6, "disagree": 0}}, "PBE0-D3(BJ) against ωB97M-V": {"on_each_member's_sign": {"agree": 4, "disagree": 0}, "on_each_pair's_order": {"agree": 6, "disagree": 0}, "mean_difference": -0.127, "mean_absolute_difference_as_percent_of_the_mean_size": 1.2, "mean_absolute_difference_in_changes_between_members_as_percent_of_their_mean_size": 14.9}, "r²SCAN-D4 against ωB97M-V": {"on_each_member's_sign": {"agree": 4, "disagree": 0}, "on_each_pair's_order": {"agree": 6, "disagree": 0}, "mean_difference": -0.107, "mean_absolute_difference_as_percent_of_the_mean_size": 1.1, "mean_absolute_difference_in_changes_between_members_as_percent_of_their_mean_size": 27.3}, "B2GP-PLYP-D3(BJ) against ωB97M-V": {"on_each_member's_sign": {"agree": 4, "disagree": 0}, "on_each_pair's_order": {"agree": 6, "disagree": 0}, "mean_difference": 0.0125, "mean_absolute_difference_as_percent_of_the_mean_size": 0.3, "mean_absolute_difference_in_changes_between_members_as_percent_of_their_mean_size": 14.9}, "CCSD(T) against ωB97M-V": {"on_each_member's_sign": {"agree": 2, "disagree": 0}, "on_each_pair's_order": {"agree": 1, "disagree": 0}, "mean_difference": 0.2, "mean_absolute_difference_as_percent_of_the_mean_size": 1.8, "mean_absolute_difference_in_changes_between_members_as_percent_of_their_mean_size": 7.5}}}, {"quantity": "the threshold at 0 K of dissociative attachment, with the electron on what remains, in eV", "methods_and_checks": ["A threshold is the least energy that an electron has to bring for the parts at rest, with no barrier or resonance calculated, and a negative one means that the step gives out energy. Single points in PySCF, in a triple-zeta basis with diffuse functions (quadruple zeta for CCSD(T)), on ωB97X-D3(BJ) structures, with a shared spin–orbit shift and, unless the value is vertical, zero-point energy. A member may never have been made. Each ion has the lowest form that any start reached. Other isomers weren't searched for, and may lie lower. Thresholds of attachment aren't checked against measurements."], "members": [{"member": "e⁻ + ZnHPh → ZnH⁻ + Ph (X = H)", "ωB97M-V": 2.71, "PBE0-D3(BJ)": 2.6, "r²SCAN-D4": 2.52, "B2GP-PLYP-D3(BJ)": 2.85, "CCSD(T)": 2.91}, {"member": "e⁻ + ZnMePh → ZnMe⁻ + Ph (X = Me)", "ωB97M-V": 2.76, "PBE0-D3(BJ)": 2.65, "r²SCAN-D4": 2.57, "B2GP-PLYP-D3(BJ)": 2.82, "CCSD(T)": 2.91}, {"member": "e⁻ + ZnEtPh → ZnEt⁻ + Ph (X = Et)", "ωB97M-V": 2.72, "PBE0-D3(BJ)": 2.62, "r²SCAN-D4": 2.54, "B2GP-PLYP-D3(BJ)": 2.79}, {"member": "e⁻ + ZnPh2 → ZnPh⁻ + Ph (X = Ph)", "ωB97M-V": 2.4, "PBE0-D3(BJ)": 2.32, "r²SCAN-D4": 2.24, "B2GP-PLYP-D3(BJ)": 2.48}], "agreement": {"margin": 0.05, "all methods": {"on_each_member's_sign": {"agree": 4, "disagree": 0}, "on_each_pair's_order": {"agree": 3, "disagree": 0, "too_close_to_tell": 3}}, "PBE0-D3(BJ) against ωB97M-V": {"on_each_member's_sign": {"agree": 4, "disagree": 0}, "on_each_pair's_order": {"agree": 3, "disagree": 0, "too_close_to_tell": 3}, "mean_difference": -0.1, "mean_absolute_difference_as_percent_of_the_mean_size": 3.8, "mean_absolute_difference_in_changes_between_members_as_percent_of_their_mean_size": 9.2}, "r²SCAN-D4 against ωB97M-V": {"on_each_member's_sign": {"agree": 4, "disagree": 0}, "on_each_pair's_order": {"agree": 3, "disagree": 0, "too_close_to_tell": 3}, "mean_difference": -0.18, "mean_absolute_difference_as_percent_of_the_mean_size": 6.8, "mean_absolute_difference_in_changes_between_members_as_percent_of_their_mean_size": 9.2}, "B2GP-PLYP-D3(BJ) against ωB97M-V": {"on_each_member's_sign": {"agree": 4, "disagree": 0}, "on_each_pair's_order": {"agree": 3, "disagree": 0, "too_close_to_tell": 3}, "mean_difference": 0.0875, "mean_absolute_difference_as_percent_of_the_mean_size": 3.3, "mean_absolute_difference_in_changes_between_members_as_percent_of_their_mean_size": 22.9}, "CCSD(T) against ωB97M-V": {"on_each_member's_sign": {"agree": 2, "disagree": 0}, "on_each_pair's_order": {"agree": 0, "disagree": 0, "too_close_to_tell": 1}, "mean_difference": 0.175, "mean_absolute_difference_as_percent_of_the_mean_size": 6.4, "mean_absolute_difference_in_changes_between_members_as_percent_of_their_mean_size": null}}}]}